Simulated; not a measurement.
{"formula": "Zr2Co3Ge2", "space_group": "R3m", "property": "magnetocrystalline anisotropy and orbital moments", "method": {"name": "r²SCAN with spin–orbit coupling, in the projected form, by second variation, summed by tetrahedra, without the spins' canting", "program": "dft", "known_error": "On 20 ferromagnetic metals in our tests, given their measured structures and orders, it had the measured easy direction for 16 and the anisotropy constant within a factor of two for 10, but another order can reverse its sign. r²SCAN has no unique form for spins that can tilt. On 60 random magnets with small cells, in the DFT code but with smearing, older PAW data and coarser k-meshes, the spin–orbit part in its multicollinear form, which we trust less, differed from the projected form's by a median of 21%, and had the other sign for 6."}, "notes": ["In the calculated order, spins are opposed in 1/3 of the Co2–Co3 pairs at 2.90 Å and in 2/3 of the Co2–Co2 pairs at 4.20 Å. An element's sites are numbered as they come in the structure. The real crystal's pattern can be another.", "The anisotropy is for 0 K, and includes the dipolar energy. We haven't tested the orbital moments against measurements.", "The remaining notes are on the crystal's structure and ground state.", "r²SCAN puts the magnetic metals Cr, Fe and Co too low in energy beside many of their compounds, so one that has been made can seem unstable, most of all where that element is among its competing phases.", "r²SCAN can give a metal moments that are too large, or that the real one lacks, and can choose the wrong order."], "caution": "The crystal's structure or ground state is in some doubt; see the notes after the results.", "values": {"anisotropy_constant_MJ_per_m3": 0.061, "anisotropy_energy_meV_per_magnetic_atom": 0.02, "easy_axis": "[1 0.50 −0.14]", "hard_axis": "[1 0.50 0.22]", "direction_is_clear_of_the_k_point_error": true, "orbital_moments_μB": {"spins along [1 0.50 −0.14]": {"Co1": 0.022, "Co2": 0.028, "Co3": 0.047}, "spins along b": {"Co1": 0.019, "Co2": 0.029, "Co3": 0.054}}}, "structure": {"cell": {"a": 4.196, "c": 20.552}, "sites": [["Zr", "3a", 0, 0, 0], ["Zr", "3a", 0, 0, 0.4887], ["Co", "3a", 0, 0, 0.1227], ["Co", "3a", 0, 0, 0.6168], ["Co", "3a", 0, 0, 0.8721], ["Ge", "3a", 0, 0, 0.2471], ["Ge", "3a", 0, 0, 0.7434]], "relaxed_in": "r²SCAN", "starting_structure": "a calculated one from the Open Quantum Materials Database"}, "ground_state": {"method": "r²SCAN", "program": "dft", "energy_above_hull_meV_per_atom": 100, "magnetic_order": "antiferromagnetic", "kind_of_order_is_decided_in_this_method": false}, "notes_on_the_results": {"notes": ["Spin–orbit coupling is added to the collinear state by second variation. In r²SCAN the spin moments within atomic spheres are Co1 ±0.52, Co2 ±0.66, Co3 ±1.35 μB. The magnetic atoms are taken to be those of Co2 and Co3.", "The easiest direction is [1 0.50 −0.14]. Spins along b cost 0.0198 meV per magnetic atom more, and along [1 0.50 0.22], the hardest, 0.1509. The barrier between the first two is K = 0.061 MJ/m³, to within about 0.023 from the k-points and how they are summed. The order has less symmetry than the crystal, and this is for the domain whose spins are reversed by the shortest step along [110] and kept by that along b.", "In meV per magnetic atom, the energy along b less that along [1 0.50 −0.14] is made of +0.0216 from spin–orbit coupling in second variation with smearing, +0.0010 from removing the smearing and −0.0028 from the dipolar fields between the atoms (without a sample's shape). Half the change in each element's spin–orbit energy is Zr +0.0067, Co +0.0273, Ge −0.0136. That splits what two elements cause together equally between them, and would add up to the first part if second order were exact.", "Orbital moments are means over a site's atoms, projected on orthogonalised (Löwdin) atomic orbitals, in second variation, and positive where parallel to the atom's spin.", "The dipolar part is summed over the spin density of the run without spin–orbit coupling. It leaves out each atom's field on itself, taking an atom to be all the points that lie nearest to it.", "In its projected form, r²SCAN sees the spin density only along the direction that is being tested, so a tilt of the spins away from that direction has no exchange field. Symmetry lets the spins cant when they lie along some of these directions. The projected form leaves out the energy of that canting, which can exceed the whole anisotropy, and reverse its sign.", "The finest k-mesh has 1,800 points. The directions' energies are summed on it by tetrahedra, which have no smearing but converge more slowly with the k-mesh. The density, the spin and orbital moments and the elements' shares have a Gaussian smearing of 0.1 eV. The PAW data and the cutoff, of 561 eV, are the defaults of the DFT code.", "The remaining notes are on the crystal's structure and ground state.", "In its magnetic order, a distortion strains the crystal by up to 0.5% and shifts atoms by up to 0.03 Å, which is averaged out in the structure that is given."]}, "run_times": {"this_property": ["r²SCAN single point (14 atoms, 225 k-points, spin-polarised): 82 s on 8 vCPUs (Intel Xeon).", "NumPy and SciPy, dipolar sum over the spin density: 7 s on 8 vCPUs (Intel Xeon).", "r²SCAN single point with force-theorem magnetic anisotropy, continued from the converged state (14 atoms, 225 k-points, 1,800-point k-mesh for the non-self-consistent bands, spin-polarised): 27 min on 8 vCPUs (Intel Xeon).", "Together these used 3.8 vCPU-hours."]}}